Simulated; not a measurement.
{"formula": "Ba2GeTeSe5", "space_group": "Cmc2_1", "property": "Bader charges", "method": {"name": "r²SCAN+rVV10, with Bader's analysis of the density", "program": "our DFT code", "known_error": "In our tests on over 100 crystals, our DFT code's and VASP's mean charges of an element differed by 0.01 e in the median, and by about 0.3 e at most, in perchlorates, where our DFT code's match a calculation with all the electrons."}, "notes": ["Sites are numbered by element in the order of the structure's list, and are given only where an element's atoms differ by 0.05 e or more.", "A Bader charge is not an oxidation state: in a salt it's usually smaller, and in an alloy it also counts how the atoms share the space.", "Our own script averages the atoms' charges, and gives any maximum of the density on a bond between two like atoms of a non-metal or metalloid to those atoms.", "Electrons between the atoms, as in an electride, count as an atom's unless the density has a maximum there.", "The values leave out spin–orbit coupling."], "structure": {"cell": {"a": 4.671, "b": 17.903, "c": 12.909}, "sites": [["Ba", "4a", 0, 0.1058, 0], ["Ba", "4a", 0, 0.1359, 0.3617], ["Ge", "4a", 0, 0.4454, 0.2716], ["Te", "4a", 0, 0.2107, 0.6462], ["Se", "4a", 0, 0.0302, 0.6959], ["Se", "4a", 0, 0.2919, 0.0446], ["Se", "4a", 0, 0.3221, 0.346], ["Se", "4a", 0, 0.3527, 0.6789], ["Se", "4a", 0, 0.4828, 0.9291]], "relaxed_in": "r²SCAN+rVV10", "starting_structure": "a calculated one from the Alexandria database"}, "values": {"mean_charges_e": {"Ba": 1.47, "Ge": 0.79, "Te": 0.57, "Se": -0.86}, "charges_of_unlike_sites_e": {"Se1": -0.73, "Se2": -0.68, "Se3": -0.96, "Se4": -0.9, "Se5": -1.03}, "mean_basin_volumes_Å3": {"Ba": 27.2, "Ge": 18.2, "Te": 28.1, "Se": 33.8}}, "ground_state": {"method": "r²SCAN+rVV10", "program": "our DFT code", "energy_above_hull_meV_per_atom": 87, "magnetic_order": "none"}, "run_times": {"this_property": ["Our DFT code, r²SCAN+rVV10 single point with Bader charges (18 atoms, 180 k-points): 67 s on 16 vCPUs (AMD EPYC)."]}}